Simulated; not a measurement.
{"formula": "Y4SiS3", "space_group": "I4/mmm", "property": "electric field gradients and quadrupole couplings", "method": {"name": "r²SCAN", "program": "dft", "known_error": "In our tests on 74 crystals, 83 quadrupole couplings of various elements lay typically 10% from the measured ones, and within 25% four times in five, though small ones can be far off."}, "notes": ["The gradients are for atoms at rest. Vzz is the tensor's principal value of largest size. A coupling is the size of eQVzz/h, for the isotope's tabulated quadrupole moment Q (Stone, IAEA, INDC(NDS)-0833, 2021). A site's number counts its element's sites in the structure's order."], "caution": "Some of these results are doubtful; see the notes after them.", "values": {"sites": {"Y1": {"Vzz_1e21_V_per_m2": -9.08, "asymmetry": 0.04}, "Y2": {"Vzz_1e21_V_per_m2": -4.51, "asymmetry": 0.0}, "Si": {"Vzz_1e21_V_per_m2": -0.86, "asymmetry": 0.0}, "S1": {"Vzz_1e21_V_per_m2": 1.58, "asymmetry": 0.0, "Vzz_axis": "along c (towards a neighbouring Y)", "isotope": "33S", "quadrupole_coupling_size_MHz": 2.65, "highest_NQR_line_MHz": 1.32}, "S2": {"Vzz_1e21_V_per_m2": -0.61, "asymmetry": 0.0, "Vzz_axis": "along c (towards a neighbouring Y)", "isotope": "33S", "quadrupole_coupling_size_MHz": 1.02, "highest_NQR_line_MHz": 0.511}}}, "structure": {"cell": {"a": 5.614, "c": 11.264}, "sites": [["Y", "4c", 0, 0.5, 0], ["Y", "4e", 0, 0, 0.247], ["Si", "2a", 0, 0, 0], ["S", "2b", 0, 0, 0.5], ["S", "4d", 0, 0.5, 0.25]], "relaxed_in": "r²SCAN", "starting_structure": "a calculated one from the Materials Project"}, "ground_state": {"method": "r²SCAN", "program": "dft", "energy_above_hull_meV_per_atom": 0, "magnetic_order": "none"}, "notes_on_the_results": {"notes": ["By Löwdin's projections, S1's p orbital along the axis of Vzz holds 1.58 electrons, and the two across it 1.60 each on average; S2's p orbital along the axis of Vzz holds 1.59 electrons, and the two across it 1.58 each on average. These counts move charge from anions to cations, so they compare only between sites with like neighbours, and to about 0.03 electron. In our tests an imbalance of under 0.2 electron followed the gradient poorly.", "At Y1, Y2 and Si, a coarser mesh of k-points may change the gradient by up to a quarter, or by 0.04 × 10²¹ V/m² where it is small."]}, "run_times": {"this_property": ["r²SCAN single point with electric field gradients (8 atoms, 2,304 k-points): 12 s on 16 vCPUs (AMD EPYC).", "r²SCAN single point with electric field gradients (8 atoms, 1,024 k-points): 16 s on 4 vCPUs (AMD EPYC).", "r²SCAN single point (8 atoms, 600 k-points): 17 s on 4 vCPUs (AMD EPYC).", "Together these used 5.4 vCPU-minutes."]}}